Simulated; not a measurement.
{"formula": "Zn2PN3", "space_group": "Cmc2_1", "property": "vacancy", "of": {"defect": "P vacancy", "charge": 0}, "method": {"name": "r²SCAN supercell, relaxed in a fixed cell", "program": "dft", "known_error": "In 25 pure metals the vacancy's energy was 0.3 eV from the measured one on average and up to 1.1 eV off, and five vacancies other than O's in compounds with a gap were 0.2 to 1.1 eV too low; no alloy or metallic compound was checked, and of magnetic compounds only two oxides, whose O vacancies were 0.3 and 0.9 eV too high."}, "notes": ["It is in a supercell of 96 atoms that repeats every 10.8 Å.", "In the compound the chemical potential of P is at most its element's, and wherever it is lower, the vacancy costs less by as much.", "Only the neutral defect was calculated, though in a crystal with a gap a charged one may cost less.", "The remaining notes are on the crystal's structure and ground state.", "The gap in r²SCAN is typically 20 to 30% too narrow, by our tests."], "structure": {"cell": {"a": 9.329, "b": 5.448, "c": 4.931}, "sites": [["Zn", "8b", 0.165, 0.1593, 0], ["P", "4a", 0, 0.3401, 0.4871], ["N", "4a", 0, 0.3811, 0.8335], ["N", "8b", 0.1445, 0.1958, 0.4043]], "relaxed_in": "r²SCAN", "starting_structure": "a calculated one from the Materials Project"}, "values": {"formation_energy_with_its_atom_put_in_its_element_eV": 7.7, "the_same_with_no_atom_moved_eV": 12.5, "element_as": "black P (space group Cmce; measured enthalpies usually start from red P or else from white P, which lies higher)", "change_of_net_moment_muB": 1.0}, "ground_state": {"method": "r²SCAN", "program": "dft", "energy_above_hull_meV_per_atom": 0, "magnetic_order": "none"}, "notes_on_the_results": {"notes": ["Relaxing moves the nearest atoms: 4 N by between 0.16 Å inwards and 0.18 Å outwards. That counts only the distance from the site, and the whole move is up to 0.88 Å. The distances that shorten by 0.4 Å or more, to under 3.6 Å, are 1 N–N from 2.70 to 1.18 Å, 4 N–Zn from 3.51 to 2.86 Å, 2 N–P from 3.82 to 3.18 Å, 2 N–N from 3.44 to 2.89 Å and 2 N–N from 4.23 to 3.39 Å.", "The crystal's gap in r²SCAN is 3.12 eV, and the vacancy leaves 3.0 electrons in it, about 0.5 eV above the valence band (from 0.3 to 0.7 eV in this cell), and 3.0 empty states in it, about 2.0 eV above the valence band (from 1.8 to 2.3 eV in this cell). Further filled levels lie up to about 0.2 eV above the valence band.", "A learned potential (PET-OMat) gave DFT its first guess. It also pushed the atoms around this vacancy to look for other minima, and the lowest that it reached in that way led DFT to a higher form. Six further starting structures for DFT had a new bond or two between the vacancy's anions. One of those gave the lowest form. Also relaxed: the same site from a pushed guess, 0.36 eV higher (its largest move is N's 1.69 Å, its shortest new contact is N–N at 1.16 Å and its highest filled level lies about 0.8 eV above the valence band); the same site from a starting structure with bonded anions, 0.78 eV higher (its largest move is N's 1.97 Å, its shortest new contact is N–N at 1.29 Å and its highest filled level lies about 0.6 eV above the valence band); the same site from a starting structure with bonded anions, 1.15 eV higher (its largest move is N's 2.00 Å, its shortest new contact is N–N at 1.38 Å and its highest filled level lies about 0.7 eV above the valence band); the same site from a starting structure with bonded anions, 1.61 eV higher; the same site from a starting structure with bonded anions, 3.65 eV higher; the same site from the undistorted crystal, 3.88 eV higher."]}, "run_times": {"this_property": ["The learned potential PET-OMat, relaxations of a supercell with a vacancy (95 atoms, 1 defect position): 2.6 min on 16 vCPUs (AMD EPYC).", "r²SCAN relaxation in a fixed cell, 17 runs (9 k-points): from 41 s (95 atoms, 7 steps) to 4.1 min (95 atoms, spin-polarised, 16 steps) on 16 vCPUs, summing to 31 min.", "r²SCAN single point, 18 runs (95 atoms, spin-polarised): from 38 s (9 k-points) to 86 s (16 k-points) on 16 vCPUs, summing to 19 min.", "r²SCAN single point, 2 runs (12 atoms): 8 s (72 k-points) and 10 s (128 k-points) on 4 vCPUs (AMD EPYC).", "Together these used 14 vCPU-hours.", "Its runs, timed or not, include those on the perfect crystal, but not any shared ones behind its element's energy."]}}